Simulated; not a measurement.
{"formula": "CaRu3B2", "space_group": "P6/mmm", "property": "orbital make-up of the electronic states", "method": {"name": "r²SCAN, with Löwdin's projections of the states", "program": "our DFT code", "known_error": "In our tests on 61 crystals, our DFT code and VASP agreed within 0.05 eV on a centre and 1 point on a share nine times in ten, but another choice of orbitals often changes a share by 10 to 60% of itself, and typically moves a centre by 0.1 eV, or by 0.3 for an early metal's d and 0.7 for a metal's p."}, "notes": ["Our DFT code projects the states on free atoms' orbitals, made orthogonal by Löwdin's method, and our own script averages over energy, so counts and shares are approximate.", "A shell's centre is the mean energy of the middle 80% of its filled states, over all its element's atoms, and its marks are the means around their 10% and 90% points. Its count includes its share of the bonds, so a formally empty shell has one too.", "Energies are from the Fermi level, and states are counted down to −12 eV, or −17 for B 2p. A shell may have gaps between its marks, so its centre is a mean and needn't be a level. Weight in a distant band can pull a mark far out, and the centre too.", "Densities of states are of both spins, and are converged to about 5%, except beside narrow peaks and in dips. Those at the Fermi level are averaged over about 0.1 eV, so beside a steep edge they take in its tail.", "The rest of the states lies in shells that aren't named, such as most elements' outer s, or in no orbital, as between the atoms. Most metals' empty p shells aren't projected on, so their neighbours' counts and shares take in part of that weight.", "The empty d shell of Ca is projected on for the shares, and not for the counts.", "The d shell of Ca is wide enough to take in part of the neighbours' states, so its weight at the Fermi level can be too high."], "caution": "The crystal's structure or ground state is in some doubt; see the notes after the results.", "structure": {"cell": {"a": 5.583, "c": 2.929}, "sites": [["Ca", "1a", 0, 0, 0], ["Ru", "3g", 0.5, 0, 0.5], ["B", "2c", "1/3", "2/3", 0]], "relaxed_in": "r²SCAN", "starting_structure": "a calculated one, made by putting other elements into a structure from the Materials Project or the Crystallography Open Database and relaxing it with the learned potential PET-OMat"}, "values": {"filled_shells": {"Ru 4d": {"electrons_per_atom": 7.3, "centre_eV": -2.5, "lower_mark_eV": -5.6, "upper_mark_eV": -0.5}, "B 2p": {"electrons_per_atom": 2.4, "centre_eV": -3.76, "lower_mark_eV": -5.8, "upper_mark_eV": -1.2}}, "states_at_the_fermi_level_per_eV_per_atom": 0.66, "mean_states_per_eV_per_atom_in_ranges_from_the_fermi_level": {"−1.5 to 0 eV": 0.97, "−0.3 to 0 eV": 0.85, "0 to 0.3 eV": 0.61, "0 to 1.5 eV": 0.37}, "shares_at_the_fermi_level_percent": {"Ru 4d": 82, "B 2p": 9, "Ca 3d": 4, "the rest": 5}, "states_at_the_fermi_level_per_eV_per_atom_of_its_element": {"Ca 3d": 0.16, "Ru 4d": 1.09, "B 2p": 0.17}}, "ground_state": {"method": "r²SCAN", "program": "our DFT code", "energy_above_hull_meV_per_atom": 59, "magnetic_order": "ferromagnetic", "kind_of_order_is_decided_in_this_method": false}, "notes_on_the_results": {"notes": ["Within 1.5 eV of the Fermi level the density of states, per eV and atom and averaged over about 0.1 eV, is highest (1.23) at −0.85 eV. Within 1.5 eV of the Fermi level it is lowest (0.20) at +1.35 eV.", "The remaining notes are on the crystal's structure and ground state.", "The magnetic order is undecided, since the lowest states are too close to rank with confidence. DFT often gives a metal weak moments that the real one lacks, so this one's may not be real.", "The ground state leaves out spin–orbit coupling, which is strong on Ru, and can change or remove the moments, and with them the order and any gap."]}, "run_times": {"this_property": ["Our DFT code, r²SCAN single point with density of states, 4 runs (6 atoms, 4,312-point k-mesh for the density of states, spin-polarised): from 18 s (768 k-points) to 27 s (2,178 k-points) on 16 vCPUs (AMD EPYC), summing to 92 s.", "Of these, the runs added for the analysis of the shells (methods run: r²SCAN) used 13 vCPU-minutes.", "Of these, the runs added for the analysis of the Fermi level (methods run: r²SCAN) used 12 vCPU-minutes.", "A calculation may also rest on runs that weren't added for it."]}}